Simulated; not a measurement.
{"formula": "ZrZn2", "space_group": "Fd-3m", "property": "relaxed structure and ground state", "method": {"name": "SCAN", "program": "VASP 6.6.1", "in_general": "The crystal is relaxed with density functional theory in VASP, a plane-wave PAW code, using SCAN, a meta-GGA functional, with spin. DFT starts from a learned potential's guess (PET-MAD or PET-OMat) where that lies near the starting structure, and from the starting structure too where the guess goes far. A few collinear magnetic orders are tried wherever a moment survives, and the relaxation keeps the starting symmetry unless such an order lowers it. All this is at 0 K, for perfectly ordered crystals, without zero-point energy, spin–orbit coupling, a Hubbard U or long-range dispersion forces. VASP gives the energies, forces and stresses, and our own optimiser moves the atoms and the cell, with the stress corrected for the finite cutoff."}, "values": {"volume_Å3_per_atom": 16.27, "density_g_per_cm3": 7.55, "formation_energy_eV_per_atom": -0.424, "band_gap_eV": 0.0, "magnetic_order": "ferromagnetic", "net_spin_moment_μB_per_formula_unit": 1.09, "largest_atomic_spin_moment_μB": 0.68}, "structure": {"origin_choice": 2, "cell": {"a": 7.309}, "sites": [["Zr", "8a", 0.125, 0.125, 0.125], ["Zn", "16d", 0.5, 0.5, 0.5]], "relaxed_in": "SCAN", "starting_structure": "a measured one from the Crystallography Open Database", "before_relaxation": {"space_group": "Fd-3m", "origin_choice": 2, "cell": {"a": 7.397}, "sites": [["Zr", "8a", 0.125, 0.125, 0.125], ["Zn", "16d", 0.5, 0.5, 0.5]]}}, "measured": ["Measured at an unlisted temperature: a = 7.397 Å (Schreurs et al., Materials Research Bulletin 24, 1141, 1989; COD 1540924). The relaxed volume is 3.5% smaller."], "notes_on_the_results": {"notes": ["Relaxed ZrZn₂: space group Fd-3m, 6 atoms in the primitive cell, 16.27 Å³ per atom, 7.55 g/cm³", "Neighbours: Zr has 12 Zn at 3.03 Å and 4 Zr at 3.16 Å. Zn has 6 Zn at 2.58 Å and 6 Zr at 3.03 Å [icosahedron].", "Formation energy: −0.424 eV per atom, from ω-Zr (space group P6/mmm; SCAN puts this form 15 meV per atom lower than hcp Zr) and hcp Zn (space group P6_3/mmc).", "Magnetism: ferromagnetic, with a net moment of 1.09 μB per formula unit (μ₀M = 0.261 T). The moments within atomic spheres, whose radii are about 0.4 of each atom's shortest bond and so grow with it, are Zr 0.68 μB.", "This is the lowest state found from seven collinear starts. On the structure relaxed from parallel spins, rougher runs with fewer k-points give the states these energies in meV per Zr, by the share of Zr–Zr pairs that are opposed: parallel, 0; 1/4 at 3.16 Å and 7/12 at 6.06 Å (0.5 μB on Zr), +55; 1/4 at 3.16 Å and 3/4 at 6.06 Å, +59; half at 3.16 Å and half at 6.06 Å (0.4 μB on Zr), +89. With each relaxed and with the full k-points, the best other state lies 56 meV per Zr higher. The list leaves out further states, from +110 up.", "Band gap (SCAN): none, so it is a metal. The density of states at the Fermi level, averaged over about 0.1 eV, is 0.42 per eV per atom. Its spin polarisation is 2%, in favour of the minority spin."]}, "run_times": {"this_calculation": ["VASP, SCAN single point, 9 runs: from 2.8 min (6 atoms, 6×6×6 k-mesh, light settings) to 14 min (12 atoms, 108 k-points, spin-polarised, light settings) on 4 vCPUs (AMD EPYC), summing to 59 min.", "VASP, SCAN single point, 2 runs (spin-polarised): 13 min (12 atoms, 256 k-points) and 30 min (24 atoms, 108 k-points, light settings) on 16 vCPUs (AMD EPYC).", "The learned potential PET-OMat, finite-difference Hessian to precondition DFT's relaxation, 2 runs: 9 s (12 atoms) and 11 s (6 atoms) on 4 vCPUs.", "VASP, SCAN relaxation, 2 runs (spin-polarised): 10 min (6 atoms, 6×6×6 k-mesh, 3 steps) and 16 min (12 atoms, 108 k-points, 4 steps) on 16 vCPUs (AMD EPYC).", "VASP, SCAN single point with band energies (6 atoms, 8×8×8 k-mesh, bands at 51 k-points, spin-polarised): 6.4 min on 16 vCPUs (AMD EPYC).", "Together these used 24 vCPU-hours."]}}